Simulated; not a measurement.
{"material": "amorphous Y₀.₇P₀.₃O₁.₈ on monolayer WSe₂", "family": "amorphous insulators on monolayer channels", "design": {"channel": "WSe2", "host": "Y", "guest": "P", "share": 0.3, "nitrogen": 0}, "what": "one periodic stack of amorphous Y₀.₇P₀.₃O₁.₈ and monolayer WSe₂, with two interfaces", "formula": "W12Y31H8O83P13Se24", "method": "A stack is periodic, with one perfect trigonal prismatic sheet of 12 formula units between the two faces of a film of the insulator. The film was melted and quenched alone by the learned potential PET-MAD, with every mass set to 25 u, and four hydrogens on each face, which extra anions balance (two H₂O in an oxide). Restraints kept it within 21 Å, the anions apart, and each hydrogen on an anion near its face. That potential, with D3's dispersion, laid the sheet on the film and set the stack's height. Then r²SCAN+rVV10 relaxed its atoms for up to about eight steps at Γ, and r²SCAN at one other k-point lined up the sheet and the film's middle by the potentials at their atoms. The insulator's edges are medians over 6 cells of the glass alone, which PET-MAD quenched and r²SCAN relaxed. They are from PBE0 with 1/ε∞ of exact exchange, in one snapshot of PET-MAD's zero-point and 300 K vibrations. The sheet is cut from the 2H crystal, as r²SCAN+rVV10 relaxes that. Its edges are the free sheet's in HSE06, each moved as spin–orbit coupling moves r²SCAN's. The code is our DFT code, but for the crystal, the spin–orbit shifts and the glass's ε∞, which are VASP's.", "check_against_measurements": {"summary": "This method failed its check, against 20 barriers for holes by photoemission on MoS₂ and WS₂ of one or more layers. A change of insulator was 1.31 eV off (root mean square), where 0.5 was allowed and predicting no change gives 1.28. The values were 1.0 eV off, and the worst, one each of TiO₂ and ZnO, 2.5 eV. Three changes of channel on silica were 0.95 eV off, against 0.57. Six conduction edges by internal photoemission were from 0.4 eV too low to 1.4 eV too high. These figures are from before hydrogen was tethered to the anions in the melt. The channel's gap, which the barrier for electrons subtracts, is unchecked, as are the density, the permittivity and the bonds.", "properties": {}}, "caveats": ["The barriers rest on the dipoles of the film's faces, which the potential and the assumed amount of hydrogen set, and the standard errors leave that out. The potential feels no long-range field, and nothing keeps a film unpolarised. So a stack's barriers are for the film's middle, between faces whose own can differ by 2 eV. An insulator that is grown on a sheet may meet it quite differently, and its screening of the sheet's gap isn't included.", "A stack has a gap if r²SCAN gives it over 0.3 eV at its one k-point. The others are averaged in, and the mean is unsound if they are the majority.", "By our own rule, a cell is partly crystallised if its cations' strongest Bragg peak is over half a perfect crystal's. Glassy ones have 0.15 to 0.4 of it, and some lie between.", "The hybrid's gaps of these glasses can miss those of real films by about 2 eV either way. Silica's is 9.9 eV against a measured 8.9 (Afanas'ev and Stesmans, 2000).", "The quick quench leaves defects in some films, such as molecules of water, or silicon with under four anions."], "this_stack": {"electron_barrier_ev": 2.43, "hole_barrier_ev": 2.868, "r2scan_gap_at_one_k_point_ev": 2.289}, "mean_of_all_stacks": {"electron_barrier_ev": 3.003, "hole_barrier_ev": 2.295, "percent_with_a_gap": 81.25}, "partly_crystallised": false, "strongest_bragg_peak_of_the_cations": 0.169, "closest_pair_across_without_hydrogen": {"atoms": "Se–O", "angstrom": 2.93}, "hydrogens_on_no_anion": 0, "oxygens_with_two_or_more_hydrogens": 1, "quench_ps": 15.0, "structure_from_learned_potential": {"lattice_angstrom": [[11.424, 0.0, 0.0], [-5.712, 9.894, 0.0], [0.0, 0.0, 26.676]], "sites_fractional": [["W", 0.1741, 0.6511, 0.0619], ["Se", 0.8409, 0.3184, 0.998], ["Se", 0.8388, 0.3162, 0.1232], ["W", 0.3397, 0.9849, 0.061], ["Se", 0.0062, 0.6505, 0.001], ["Se", 0.0056, 0.6499, 0.1239], ["W", 0.1729, 0.1513, 0.0614], ["Se", 0.8424, 0.8189, 0.9983], ["Se", 0.8389, 0.818, 0.123], ["W", 0.3402, 0.4837, 0.0606], ["Se", 0.0074, 0.1518, 0.9984], ["Se", 0.0054, 0.1508, 0.1235], ["W", 0.5076, 0.8193, 0.0603], ["Se", 0.1735, 0.4852, 0.9988], ["Se", 0.174, 0.4836, 0.1234], ["W", 0.507, 0.3175, 0.0604], ["Se", 0.1721, 0.9842, 0.9996], ["Se", 0.174, 0.9856, 0.124], ["W", 0.6756, 0.6507, 0.0598], ["Se", 0.3395, 0.3168, 0.9985], ["Se", 0.3411, 0.3183, 0.1231], ["W", 0.8402, 0.9852, 0.0605], ["Se", 0.5073, 0.6511, 0.9982], ["Se", 0.5103, 0.652, 0.1216], ["W", 0.6733, 0.1517, 0.0598], ["Se", 0.3387, 0.8175, 0.9987], ["Se", 0.3419, 0.8193, 0.1234], ["W", 0.8386, 0.4824, 0.0611], ["Se", 0.5051, 0.1501, 0.9979], ["Se", 0.5076, 0.1516, 0.1227], ["W", 0.0069, 0.8187, 0.0619], ["Se", 0.674, 0.4831, 0.9978], ["Se", 0.6732, 0.484, 0.1226], ["W", 0.0063, 0.3175, 0.0609], ["Se", 0.6736, 0.9846, 0.9976], ["Se", 0.6735, 0.9865, 0.1217], ["O", 0.5035, 0.5152, 0.6575], ["O", 0.0933, 0.7183, 0.8892], ["O", 0.8312, 0.4937, 0.8783], ["O", 0.5534, 0.4678, 0.2335], ["O", 0.5205, 0.9247, 0.5087], ["O", 0.744, 0.08, 0.6305], ["O", 0.7842, 0.4756, 0.6713], ["P", 0.5708, 0.66, 0.6797], ["P", 0.7376, 0.4034, 0.8376], ["O", 0.5031, 0.9176, 0.8765], ["Y", 0.4715, 0.2709, 0.4455], ["O", 0.3985, 0.9427, 0.3353], ["O", 0.7448, 0.6934, 0.8248], ["O", 0.8296, 0.771, 0.4941], ["Y", 0.6404, 0.5735, 0.5368], ["O", 0.7365, 0.9709, 0.7234], ["P", 0.5707, 0.914, 0.8251], ["Y", 0.8408, 0.1744, 0.7997], ["O", 0.2777, 0.6306, 0.32], ["O", 0.3311, 0.4794, 0.7902], ["O", 0.6898, 0.2736, 0.4575], ["Y", 0.995, 0.7088, 0.5294], ["O", 0.8487, 0.815, 0.3994], ["O", 0.7411, 0.9176, 0.4532], ["Y", 0.5501, 0.3366, 0.6763], ["O", 0.0019, 0.5336, 0.5598], ["O", 0.5772, 0.3753, 0.5902], ["O", 0.5927, 0.0276, 0.401], ["O", 0.7139, 0.8889, 0.2194], ["P", 0.3362, 0.5528, 0.3465], ["Y", 0.5463, 0.9748, 0.6995], ["Y", 0.4925, 0.1841, 0.7873], ["O", 0.0556, 0.0321, 0.6566], ["Y", 0.9607, 0.4965, 0.722], ["P", 0.5538, 0.3583, 0.2658], ["Y", 0.4661, 0.7206, 0.4686], ["O", 0.0839, 0.9136, 0.8269], ["O", 0.086, 0.1444, 0.3577], ["O", 0.1226, 0.7714, 0.4622], ["Y", 0.3147, 0.9191, 0.5016], ["O", 0.279, 0.1579, 0.8351], ["Y", 0.1454, 0.4595, 0.5464], ["P", 0.7818, 0.4292, 0.4516], ["O", 0.2617, 0.5958, 0.6027], ["O", 0.0466, 0.2994, 0.8333], ["O", 0.8883, 0.2781, 0.729], ["Y", 0.8618, 0.7019, 0.667], ["Y", 0.2805, 0.4633, 0.6538], ["O", 0.9244, 0.4725, 0.4334], ["Y", 0.8132, 0.8702, 0.7757], ["O", 0.5764, 0.8386, 0.2952], ["O", 0.3256, 0.8306, 0.7153], ["Y", 0.2935, 0.0763, 0.3243], ["O", 0.2631, 0.9748, 0.8956], ["O", 0.933, 0.7855, 0.7443], ["O", 0.7862, 0.4966, 0.5026], ["Y", 0.6683, 0.5969, 0.3608], ["Y", 0.9332, 0.6827, 0.8269], ["O", 0.0941, 0.6554, 0.7796], ["O", 0.5443, 0.6934, 0.5377], ["O", 0.6977, 0.4651, 0.4161], ["O", 0.6573, 0.664, 0.7253], ["O", 0.8277, 0.6446, 0.5865], ["O", 0.4988, 0.7726, 0.8026], ["O", 0.9639, 0.2647, 0.6001], ["Y", 0.7989, 0.4316, 0.5892], ["O", 0.2513, 0.6156, 0.4891], ["P", 0.7692, 0.8004, 0.4481], ["O", 0.1588, 0.5168, 0.7033], ["O", 0.3172, 0.1884, 0.6449], ["O", 0.5935, 0.0213, 0.2428], ["Y", 0.2437, 0.7576, 0.6325], ["O", 0.2447, 0.3557, 0.5816], ["P", 0.6796, 0.9609, 0.261], ["O", 0.8035, 0.475, 0.7865], ["Y", 0.546, 0.5304, 0.7967], ["O", 0.1496, 0.3101, 0.4321], ["O", 0.4634, 0.8975, 0.6244], ["Y", 0.9002, 0.9467, 0.3305], ["O", 0.3172, 0.9767, 0.8049], ["P", 0.192, 0.1336, 0.6795], ["O", 0.9752, 0.0973, 0.7689], ["O", 0.806, 0.0505, 0.292], ["Y", 0.593, 0.6762, 0.2481], ["O", 0.7611, 0.739, 0.3024], ["O", 0.6193, 0.4148, 0.3167], ["O", 0.3217, 0.2608, 0.3862], ["Y", 0.1918, 0.2572, 0.786], ["O", 0.4118, 0.236, 0.2739], ["Y", 0.7011, 0.0847, 0.477], ["O", 0.2276, 0.3944, 0.3427], ["Y", 0.1548, 0.8557, 0.7417], ["O", 0.3485, 0.5884, 0.4019], ["O", 0.3976, 0.6678, 0.223], ["O", 0.0536, 0.7111, 0.674], ["O", 0.571, 0.0196, 0.7891], ["P", 0.4439, 0.9674, 0.3904], ["P", 0.8222, 0.16, 0.5831], ["P", 0.2319, 0.0058, 0.844], ["O", 0.6271, 0.6713, 0.4375], ["O", 0.3657, 0.1271, 0.5051], ["O", 0.4706, 0.5725, 0.3256], ["Y", 0.1537, 0.6272, 0.4249], ["O", 0.6395, 0.3074, 0.2356], ["O", 0.2219, 0.0812, 0.728], ["O", 0.3895, 0.0636, 0.4054], ["O", 0.471, 0.4059, 0.4988], ["Y", 0.3659, 0.2663, 0.562], ["O", 0.7135, 0.2584, 0.8343], ["O", 0.6703, 0.7607, 0.6412], ["O", 0.1745, 0.2577, 0.6965], ["O", 0.365, 0.834, 0.4204], ["Y", 0.289, 0.6461, 0.7621], ["Y", 0.9207, 0.1317, 0.6888], ["P", 0.1907, 0.2734, 0.3844], ["O", 0.2767, 0.9384, 0.2536], ["O", 0.189, 0.8407, 0.5658], ["O", 0.7516, 0.2263, 0.555], ["O", 0.476, 0.3491, 0.7498], ["Y", 0.6008, 0.8697, 0.5823], ["O", 0.4541, 0.6819, 0.6947], ["O", 0.0789, 0.9399, 0.3062], ["O", 0.5467, 0.1639, 0.7107], ["O", 0.7198, 0.9601, 0.8366], ["Y", 0.3867, 0.8263, 0.2667], ["O", 0.5925, 0.3823, 0.8402], ["O", 0.808, 0.05, 0.5455], ["H", 0.2644, 0.9714, 0.2219], ["H", 0.6241, 0.2173, 0.2434], ["H", 0.3271, 0.5942, 0.2044], ["H", 0.0767, 0.877, 0.2816], ["H", 0.4254, 0.9311, 0.8741], ["H", 0.0804, 0.3756, 0.8554], ["H", 0.1617, 0.8139, 0.8983], ["H", 0.0591, 0.6672, 0.9199]]}, "structure_after_r2scan": {"lattice_angstrom": [[11.424, 0.0, 0.0], [-5.712, 9.894, 0.0], [0.0, 0.0, 26.676]], "sites_fractional": [["W", 0.1823, 0.6235, 0.0653], ["Se", 0.8481, 0.2898, 0.0011], ["Se", 0.8455, 0.2876, 0.127], ["W", 0.3474, 0.9568, 0.0643], ["Se", 0.0142, 0.6218, 0.0038], ["Se", 0.0132, 0.6213, 0.1276], ["W", 0.1807, 0.1239, 0.0648], ["Se", 0.8491, 0.7897, 0.0014], ["Se", 0.8463, 0.7895, 0.1273], ["W", 0.3479, 0.4552, 0.0646], ["Se", 0.0142, 0.1232, 0.0018], ["Se", 0.0124, 0.122, 0.1271], ["W", 0.5147, 0.791, 0.0639], ["Se", 0.1813, 0.4566, 0.0024], ["Se", 0.1809, 0.4553, 0.1271], ["W", 0.5137, 0.2898, 0.0641], ["Se", 0.1789, 0.9557, 0.0031], ["Se", 0.1811, 0.9572, 0.1274], ["W", 0.6829, 0.6224, 0.0637], ["Se", 0.3466, 0.2891, 0.0015], ["Se", 0.3481, 0.2894, 0.1275], ["W", 0.8465, 0.9557, 0.064], ["Se", 0.5145, 0.6226, 0.0018], ["Se", 0.5179, 0.6241, 0.1259], ["W", 0.6803, 0.1233, 0.0632], ["Se", 0.3467, 0.7898, 0.0017], ["Se", 0.3492, 0.7923, 0.1271], ["W", 0.846, 0.454, 0.0645], ["Se", 0.5125, 0.1228, 0.001], ["Se", 0.5147, 0.1236, 0.1266], ["W", 0.0133, 0.7893, 0.0654], ["Se", 0.681, 0.4551, 0.0011], ["Se", 0.6808, 0.4554, 0.1268], ["W", 0.0132, 0.2892, 0.0645], ["Se", 0.6806, 0.9561, 0.0007], ["Se", 0.6806, 0.9587, 0.1257], ["O", 0.514, 0.5452, 0.6567], ["O", 0.0717, 0.7549, 0.8944], ["O", 0.834, 0.5118, 0.8746], ["O", 0.551, 0.4546, 0.2372], ["O", 0.5145, 0.9251, 0.5066], ["O", 0.7375, 0.0901, 0.6294], ["O", 0.7852, 0.4956, 0.6703], ["P", 0.5789, 0.6895, 0.6792], ["P", 0.7389, 0.4251, 0.8336], ["O", 0.5071, 0.9453, 0.8756], ["Y", 0.471, 0.268, 0.4438], ["O", 0.3946, 0.9387, 0.3353], ["O", 0.7467, 0.7173, 0.8237], ["O", 0.8318, 0.7743, 0.4911], ["Y", 0.6417, 0.581, 0.5333], ["O", 0.7393, 0.0021, 0.7244], ["P", 0.5708, 0.9371, 0.8239], ["Y", 0.834, 0.1916, 0.792], ["O", 0.2691, 0.6206, 0.324], ["O", 0.332, 0.5043, 0.7834], ["O", 0.6879, 0.2742, 0.4573], ["Y", 0.9958, 0.7166, 0.5293], ["O", 0.844, 0.8164, 0.397], ["O", 0.7361, 0.9162, 0.4525], ["Y", 0.552, 0.3592, 0.6754], ["O", 0.0058, 0.5479, 0.5667], ["O", 0.5762, 0.3902, 0.589], ["O", 0.5873, 0.0269, 0.4005], ["O", 0.7195, 0.8778, 0.2256], ["P", 0.3269, 0.5381, 0.3475], ["Y", 0.546, 0.9967, 0.6969], ["Y", 0.4905, 0.2059, 0.7858], ["O", 0.0621, 0.0555, 0.6551], ["Y", 0.965, 0.5221, 0.7199], ["P", 0.5419, 0.3402, 0.2693], ["Y", 0.4599, 0.7147, 0.4674], ["O", 0.0815, 0.9383, 0.8233], ["O", 0.1105, 0.1254, 0.3416], ["O", 0.1218, 0.7711, 0.4611], ["Y", 0.3128, 0.9252, 0.4997], ["O", 0.2762, 0.1838, 0.8317], ["Y", 0.1465, 0.4744, 0.5494], ["P", 0.7845, 0.4293, 0.4527], ["O", 0.2841, 0.6231, 0.5991], ["O", 0.04, 0.3262, 0.8262], ["O", 0.8979, 0.3047, 0.7224], ["Y", 0.8618, 0.7198, 0.6649], ["Y", 0.292, 0.4894, 0.6536], ["O", 0.9271, 0.4678, 0.4361], ["Y", 0.8177, 0.8949, 0.7747], ["O", 0.5702, 0.8239, 0.2979], ["O", 0.3265, 0.8556, 0.7143], ["Y", 0.2768, 0.0591, 0.3229], ["O", 0.2535, 0.0064, 0.8953], ["O", 0.9326, 0.8068, 0.7421], ["O", 0.7897, 0.4977, 0.5036], ["Y", 0.6551, 0.5828, 0.3615], ["Y", 0.9322, 0.7053, 0.8261], ["O", 0.0966, 0.6788, 0.7786], ["O", 0.5435, 0.6981, 0.5369], ["O", 0.7075, 0.4714, 0.4165], ["O", 0.66, 0.6916, 0.7258], ["O", 0.8255, 0.6541, 0.5845], ["O", 0.4962, 0.7938, 0.8029], ["O", 0.9613, 0.2637, 0.5979], ["Y", 0.7967, 0.4413, 0.5898], ["O", 0.2443, 0.6087, 0.487], ["P", 0.767, 0.8017, 0.446], ["O", 0.1684, 0.556, 0.6962], ["O", 0.3227, 0.2135, 0.6443], ["O", 0.5922, 0.0072, 0.245], ["Y", 0.2406, 0.767, 0.6332], ["O", 0.2502, 0.3743, 0.5824], ["P", 0.6771, 0.9481, 0.2656], ["O", 0.8036, 0.5001, 0.783], ["Y", 0.5472, 0.5539, 0.7955], ["O", 0.1152, 0.2571, 0.4209], ["O", 0.4576, 0.9176, 0.6223], ["Y", 0.898, 0.9218, 0.3238], ["O", 0.3158, 0.0, 0.8055], ["P", 0.1969, 0.1585, 0.6783], ["O", 0.9774, 0.1195, 0.7652], ["O", 0.8001, 0.0375, 0.2979], ["Y", 0.584, 0.6604, 0.2481], ["O", 0.7525, 0.7151, 0.3019], ["O", 0.5957, 0.3901, 0.3223], ["O", 0.3256, 0.2575, 0.384], ["Y", 0.1886, 0.282, 0.7834], ["O", 0.3983, 0.2186, 0.2723], ["Y", 0.6979, 0.0834, 0.4745], ["O", 0.221, 0.3805, 0.3391], ["Y", 0.1547, 0.8799, 0.7408], ["O", 0.3381, 0.5639, 0.4037], ["O", 0.3889, 0.6521, 0.226], ["O", 0.0535, 0.7333, 0.6735], ["O", 0.5676, 0.0392, 0.7869], ["P", 0.4378, 0.9601, 0.3905], ["P", 0.8166, 0.1645, 0.5815], ["P", 0.2279, 0.0321, 0.8424], ["O", 0.6252, 0.67, 0.4375], ["O", 0.3652, 0.1337, 0.5052], ["O", 0.4618, 0.5622, 0.3256], ["Y", 0.1499, 0.6262, 0.4226], ["O", 0.6342, 0.2924, 0.2421], ["O", 0.227, 0.1075, 0.7271], ["O", 0.3771, 0.0479, 0.4091], ["O", 0.4731, 0.4099, 0.4951], ["Y", 0.366, 0.2791, 0.5599], ["O", 0.7131, 0.28, 0.8282], ["O", 0.6809, 0.7904, 0.6413], ["O", 0.1772, 0.2819, 0.6943], ["O", 0.364, 0.8228, 0.4184], ["Y", 0.2909, 0.6729, 0.7604], ["Y", 0.9237, 0.151, 0.6846], ["P", 0.1875, 0.2517, 0.3758], ["O", 0.2739, 0.9261, 0.2524], ["O", 0.1879, 0.8486, 0.5641], ["O", 0.7535, 0.2371, 0.5533], ["O", 0.4787, 0.3741, 0.7481], ["Y", 0.5855, 0.8733, 0.581], ["O", 0.4628, 0.7144, 0.6921], ["O", 0.0684, 0.8894, 0.3092], ["O", 0.549, 0.1869, 0.7096], ["O", 0.7201, 0.9836, 0.8343], ["Y", 0.3831, 0.8161, 0.268], ["O", 0.5945, 0.4052, 0.8378], ["O", 0.7964, 0.0497, 0.5452], ["H", 0.2608, 0.9574, 0.2205], ["H", 0.6148, 0.2001, 0.2481], ["H", 0.3172, 0.5773, 0.2082], ["H", 0.0737, 0.8318, 0.2839], ["H", 0.4263, 0.9533, 0.873], ["H", 0.0647, 0.3972, 0.8503], ["H", 0.1448, 0.8498, 0.9022], ["H", 0.0517, 0.6967, 0.9232]]}, "definitions": "The barrier for holes is the channel's valence edge less the insulator's, and that for electrons is the insulator's conduction edge less the channel's. By our own rule, the glass's valence edge passes over one filled level for every 20 anions, which in oxides usually puts it 0.2 to 0.7 eV under the highest, and with nitrogen can put it further. Its conduction edge passes over up to as many empty levels that are spread over fewer than ten atoms.", "run_times": ["r²SCAN and HSE06 on the channel in our DFT code, 2 runs (3 to 12 atoms): 24 to 45 s each on 16 vCPUs (AMD EPYC, Intel Xeon).", "melt, quench and vibrations of the glass with PET-MAD, 6 runs (101 atoms): 1,452 to 2,289 s each on 4 vCPUs (AMD EPYC).", "r²SCAN relaxation of the glass in our DFT code, 6 runs (101 atoms): 129 to 437 s each on 16 vCPUs (AMD EPYC).", "levels of the glass in our DFT code, once with HSE06 and twice with dielectric-dependent PBE0, 6 runs (101 atoms): 184 to 382 s each on 16 vCPUs (AMD EPYC).", "melt and quench of the film with PET-MAD, 16 runs (135 atoms): 2,142 to 3,860 s each on 4 vCPUs (AMD EPYC).", "relaxation of the sheet on the film with PET-MAD and D3, 16 runs (171 atoms): 523 to 756 s each on 4 vCPUs (AMD EPYC).", "r²SCAN+rVV10 relaxation of the stack in our DFT code, 16 runs (171 atoms): 76 to 296 s each on 16 vCPUs (AMD EPYC, Intel Xeon)."]}